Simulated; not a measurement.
{"formula": "Ca2SiF8", "space_group": "C2/m", "property": "orbital make-up of the electronic states", "method": {"name": "r²SCAN, with Löwdin's projections of the states", "program": "our DFT code", "known_error": "In our tests on 61 crystals, our DFT code and VASP agreed within 0.05 eV on a centre and 1 point on a share nine times in ten, but another choice of orbitals often changes a share by 10 to 60% of itself, and typically moves a centre by 0.1 eV, or by 0.3 for an early metal's d and 0.7 for a metal's p."}, "notes": ["Our DFT code projects the states on free atoms' orbitals, made orthogonal by Löwdin's method, and our own script averages over energy, so counts and shares are approximate.", "A shell's centre is the mean energy of the middle 80% of its filled states, over all its element's atoms, and its marks are the means around their 10% and 90% points. Its count includes its share of the bonds, so a formally empty shell has one too.", "What a shell has below the lowest energy that is counted, as in the 2s bands of N, O and F, is left out, so its count can be short.", "Energies are from the valence-band top, and states are counted down to −12 eV. A shell may have gaps between its marks, so its centre is a mean and needn't be a level. Weight in a distant band can pull a mark far out, and the centre too.", "The shares of the highest filled and the lowest empty state are means over any states that are degenerate with them. Those within 0.3 eV can differ, since a flatter band nearby can outweigh that state.", "The empty d shell of Ca is projected on for the shares, and not for the counts.", "The d shell of Ca is wide enough to take in part of the neighbours' states, so its weight in the filled states can be too high.", "The remaining notes are on the crystal's structure and ground state.", "The gap of a halide in r²SCAN is typically 25 to 35% too narrow, by our tests."], "caution": "Some of these results are doubtful; see the notes after them.", "values": {"filled_shells": {"Si 3p": {"electrons_per_atom": 0.6, "centre_eV": -4.83, "lower_mark_eV": -5.1, "upper_mark_eV": -3.6}, "F 2p": {"electrons_per_atom": 5.7, "centre_eV": -2.04, "lower_mark_eV": -4.7, "upper_mark_eV": -0.3}}, "shares_within_0.3_eV_of_the_valence_band_top_percent": {"F 2p": 97, "Ca 3d": 2, "the rest": 1}, "shares_within_0.3_eV_of_the_conduction_band_bottom_percent": {"Ca 3d": 10, "F 2p": 2, "the rest": 88}, "shares_of_the_highest_filled_state_percent": {"F 2p": 98, "Ca 3d": 1, "the rest": 1}, "shares_of_the_lowest_empty_state_percent": {"Ca 3d": 8, "F 2p": 1, "the rest": 91}}, "structure": {"cell": {"a": 9.183, "b": 7.021, "c": 4.434, "beta": 109.47}, "sites": [["Ca", "4i", 0.3373, 0, 0.6474], ["Si", "2a", 0, 0, 0], ["F", "4i", 0.1127, 0, 0.7777], ["F", "4i", 0.4059, 0, 0.1948], ["F", "8j", 0.1168, 0.1705, 0.2411]], "relaxed_in": "r²SCAN", "starting_structure": "a calculated one from the Alexandria database"}, "ground_state": {"method": "r²SCAN", "program": "our DFT code", "energy_above_hull_meV_per_atom": 16, "magnetic_order": "none"}, "notes_on_the_results": {"notes": ["The rest of the states lies in shells that aren't named, such as most elements' outer s, or in no orbital, as between the atoms. At the conduction-band bottom it is so large that the named shells are a poor description. Most metals' empty p shells aren't projected on, so their neighbours' counts and shares take in part of that weight."]}, "run_times": {"this_property": ["Our DFT code, r²SCAN single point with density of states, 2 runs (11 atoms, 150 k-points, 1,300-point k-mesh for the density of states): 16 to 21 s each on 16 vCPUs (AMD EPYC).", "Of these, the runs added for the analysis of the shells (methods run: r²SCAN) used 4.3 vCPU-minutes.", "Of these, the runs added for the analysis of the band edges (methods run: r²SCAN) used 5.6 vCPU-minutes.", "A calculation may also rest on runs that weren't added for it."]}}